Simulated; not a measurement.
{"material": "amorphous Sb₃₈Ge₁₉Ag₁₃Te₃₀", "nominal_atomic_percent": {"Ag": 13.0, "Ge": 19.0, "Sb": 38.0, "Te": 30.0}, "how_its_cells_were_made": "The learned potential PET-MAD-S 1.6 cooled 6 melts of about 100 atoms (starting temperature 1000 to 1100 K) at 7.8 to 8.5 K/ps, under 1 GPa and with its pressure corrected to DFT's, to 45% of their starting temperature, and then to 300 K in a few ps. VASP, in r²SCAN+rVV10 without spin, then relaxed each glass's atoms and volume at 0 K. The melts were cooled under a load, which was chosen to bring six trial glasses near their measured densities. So fast a quench leaves more disorder than a real glass has, and the composition may really crystallise or unmix.", "cell": "Number 6 of 6. One cell's values scatter about the glass's.", "atoms_in_the_cell": {"Ag": 13, "Ge": 19, "Sb": 39, "Te": 31}, "structure": {"method": "A learned potential's quench, last relaxed in r²SCAN+rVV10 by our DFT code.", "cubic_cell_side_angstrom": 14.521, "positions_angstrom": {"Ag": [[9.32, 13.02, 0.45], [11.46, 3.33, 4.71], [4.8, 9.15, 9.48], [7.9, 7.23, 7.02], [2.59, 2.74, 2.9], [10.67, 2.4, 10.84], [4.2, 10.16, 14.3], [8.81, 13.98, 3.11], [0.21, 6.08, 5.12], [7.27, 4.78, 5.75], [9.87, 9.26, 7.65], [6.63, 9.82, 7.17], [1.38, 13.59, 0.64]], "Ge": [[0.39, 9.33, 14.25], [6.23, 1.46, 12.97], [11.88, 12.76, 5.3], [0.26, 2.67, 9.66], [6.51, 12.14, 8.34], [0.75, 10.31, 9.12], [0.49, 11.53, 11.3], [8.31, 2.41, 13.99], [9.55, 4.6, 10.09], [11.48, 11.79, 12.39], [6.86, 14.4, 7.2], [2.4, 2.81, 6.71], [6.63, 12.11, 2.9], [14.27, 8.87, 6.39], [4.04, 13.1, 11.68], [2.07, 8.06, 12.71], [10.97, 6.93, 7.1], [2.29, 4.26, 14.15], [14.33, 7.64, 2.93]], "Sb": [[11.3, 9.71, 1.42], [4.22, 4.13, 5.17], [11.28, 14.33, 9.26], [14.48, 0.25, 5.15], [8.29, 8.23, 4.4], [4.91, 4.51, 13.73], [9.66, 6.77, 2.31], [9.1, 10.94, 3.54], [12.92, 6.09, 11.29], [2.51, 0.07, 6.61], [14.51, 3.17, 5.53], [2.89, 6.58, 4.47], [2.5, 3.99, 9.16], [2.25, 8.28, 10.02], [10.2, 11.74, 9.92], [5.92, 5.97, 1.43], [12.88, 2.98, 7.86], [3.58, 1.26, 11.39], [4.1, 8.1, 6.77], [1.46, 6.37, 7.73], [12.73, 10.09, 8.28], [8.71, 2.13, 2.06], [7.5, 1.99, 10.39], [8.12, 6.88, 14.35], [12.42, 1.27, 0.16], [13.17, 5.81, 8.41], [6.13, 11.69, 12.51], [9.79, 4.57, 13.59], [5.54, 8.44, 3.54], [13.24, 12.92, 7.65], [2.27, 11.8, 13.29], [1.26, 0.23, 9.87], [2.28, 1.51, 13.96], [13.41, 11.76, 0.67], [7.83, 4.64, 3.13], [11.19, 3.48, 1.54], [0.54, 11.54, 3.16], [9.22, 1.1, 7.63], [3.67, 0.45, 4.04]], "Te": [[13.18, 9.7, 11.9], [5.31, 10.91, 5.05], [9.57, 4.63, 7.35], [11.59, 13.7, 1.95], [6.47, 0.6, 4.7], [3.42, 12.68, 2.44], [10.59, 0.73, 5.12], [4.67, 2.05, 0.94], [6.5, 9.94, 1.26], [5.3, 5.61, 7.52], [9.57, 10.46, 13.72], [10.27, 7.06, 10.79], [1.44, 5.06, 1.96], [4.64, 7.62, 13.02], [9.55, 11.64, 6.24], [7.56, 8.6, 9.45], [6.63, 13.63, 14.46], [13.74, 13.83, 11.63], [3.99, 12.0, 9.3], [1.43, 5.58, 12.1], [7.78, 13.13, 10.55], [1.96, 9.25, 2.18], [0.32, 1.0, 2.39], [1.71, 10.74, 6.65], [5.4, 1.64, 8.46], [13.21, 3.2, 11.77], [10.06, 0.66, 13.02], [13.04, 7.47, 0.49], [11.91, 6.05, 4.74], [12.9, 9.69, 4.23], [7.01, 4.75, 10.76]]}}, "density": {"method": "The volume that VASP's r²SCAN+rVV10 gave after the learned potential's quench.", "known_error": "It was about 4% under the measured density in 32 chalcogenide glasses and films.", "g_per_cm3": 6.23}, "thermal_conductivity": {"method": "Calculated by the harmonic theory of Allen and Feldman, in r²SCAN+rVV10 without spin, by our plane-wave PAW DFT code. That relaxed the cell's atoms again at its volume, to 0.003 eV/Å, and found its force constants by perturbation theory, at 420 eV and Γ. They were interpolated to 4×4×4 wavevectors. The long-ranged forces of the Born charges are left out in this cell, where the filled and empty levels at that k-point, which may be a defect's, lie within 0.5 eV, and the levels there are smeared by 0.05 eV. A mode's diffusivity sums its couplings to the others by the heat flux, and we gave that sum's delta function a Gaussian's standard deviation of 0.3 meV, which is four spacings of the lower half of the modes. The modes have Bose–Einstein statistics, and the structure is frozen at every temperature. Anharmonicity, the long free paths of sound waves, any electrons' heat and a film's interfaces are left out.", "known_error": "It usually reads low, and it failed its check on changes. For about 35 chalcogenide glasses and films at room temperature, it gave a median of about 0.75 of the measured value, and 0.6 to 1.15 for eight in ten. Most bulk selenides read about 0.7, as did Ge₂Sb₂Te₅, the best-measured film, while one laboratory's films and two Te-rich glasses mostly read high. It followed the changes among bulk Ge–Ga–Se glasses, but among like tellurides it did worse than assuming none. Other temperatures are unchecked, and many such glasses soften or crystallise below 600 K.", "at_300_k_w_per_m_k": 0.161, "along_x_y_and_z_at_300_k_w_per_m_k": [0.155, 0.148, 0.18], "by_temperature_w_per_m_k": {"100 K": 0.151, "150 K": 0.157, "200 K": 0.159, "250 K": 0.161, "300 K": 0.161, "400 K": 0.162, "500 K": 0.162, "600 K": 0.162}}, "run_times": ["r²SCAN+rVV10 relaxation, perturbation theory and Allen–Feldman sums in our DFT code (102 atoms): 3,900 s on 16 vCPUs (AMD EPYC)."]}